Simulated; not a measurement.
{"formula": "CoNi2CuN", "space_group": "P4/mmm", "property": "magnetic ground state among collinear orders", "method": {"name": "r²SCAN", "program": "dft", "known_error": "On metals of V to Ni other than oxides and halides in our tests, it told rightly whether a magnet has a net moment or is an antiferromagnet in 82 of 96, made strong magnets' net moments 14% too large on average, and gave moments to 13 of 22 that have no magnetic order. Its competing phases and elements may have used any of our builds. Put on one zero, their energies agreed within 0.13 meV per atom in nine of ten, but about one magnetic run in fifty ended in another state."}, "notes": ["The moments are spins alone, and a site's is that within a sphere whose radius is about 0.4 of its atom's shortest bond.", "Moments that are too large can reverse the polarisation's sign, as they do in iron.", "In our tests r²SCAN made most magnetic metals' net moments too large, a few by over half. A weak moment can be several times too large, and even a large one may not be real."], "caution": "Some of these results are doubtful; see the notes after them.", "structure": {"cell": {"a": 3.722, "c": 3.699}, "sites": [["Co", "1a", 0, 0, 0], ["Ni", "2e", 0, 0.5, 0.5], ["Cu", "1c", 0.5, 0.5, 0], ["N", "1b", 0, 0, 0.5]], "relaxed_in": "r²SCAN", "starting_structure": "a calculated one from the Alexandria database"}, "values": {"magnetic_order": "ferromagnetic", "kind_of_order_is_decided_in_this_method": true, "net_moment_μB_per_formula_unit": 2.33, "magnetisation_T": 0.53, "site_moments_μB": {"Co": 1.61, "Ni": 0.28, "N": 0.09}, "spin_polarisation_at_fermi_level_percent": -55, "list_of_orders": [{"order": "parallel spins", "energy_meV_per_magnetic_atom": 0}, {"order": "spins opposed in half of the Co–Co pairs at 3.70 Å and none at 3.72 Å", "energy_meV_per_magnetic_atom": 22}, {"order": "spins opposed in all of the Co–Co pairs at 3.70 Å and none at 3.72 Å", "energy_meV_per_magnetic_atom": 50}, {"order": "spins opposed in none of the Co–Co pairs at 3.70 Å and half at 3.72 Å", "energy_meV_per_magnetic_atom": 69}]}, "ground_state": {"method": "r²SCAN", "program": "dft", "energy_above_hull_meV_per_atom": 26}, "notes_on_the_results": {"notes": ["By their coarse meshes of k-points, the list's energies can be several meV off.", "The polarisation is averaged over about 0.1 eV, and is negative since it favours the minority spin.", "The pairs that N bridges at over 140° are Co–N–Co at 3.70 Å (180°); and Ni–N–Ni at 3.72 Å (180°).", "This is the lowest state found from eight collinear starts. The list's distances and energies, per Co, are from rougher runs with fewer k-points, on the structure relaxed from parallel spins. With the two compared states relaxed and with the full k-points, the best other state of short period (spins opposed in all of the pairs at 3.70 Å and none at 3.72 Å) lies 49 meV per Co higher. An order that turns over less often, as with two layers up and two down, or unevenly, as with one spin in four, lies closer to parallel spins, at +21 meV per Co with the full k-points, but isn't counted as the best other state. The list leaves out further states, from +83 up."]}}